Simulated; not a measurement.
{"material": "amorphous Si₈₅Y₉Al₆ oxynitride with 37% N", "nominal_atomic_percent": {"Al": 2.29, "N": 22.9, "O": 39.0, "Si": 32.39, "Y": 3.43}, "how_its_cells_were_made": "The learned potential PET-MAD-S 1.6 cooled 6 melts of about 99 atoms (starting temperature 3900 to 4300 K) at 86 to 95 K/ps, with its pressure corrected to DFT's, to 45% of their starting temperature, and then to 300 K in a few ps. VASP, in r²SCAN+rVV10 without spin, then relaxed each glass's atoms and volume at 0 K. Springs kept the hot anions from pairing. So fast a quench leaves more disorder than a real glass has, and the composition may really crystallise or unmix.", "cell": "Number 3 of 6. One cell's values scatter about the glass's.", "atoms_in_the_cell": {"Al": 3, "N": 22, "O": 38, "Si": 31, "Y": 3}, "structure": {"method": "A learned potential's quench, last relaxed in r²SCAN+rVV10 by our DFT code.", "cubic_cell_side_angstrom": 10.547, "positions_angstrom": {"Al": [[2.13, 3.29, 8.6], [8.61, 9.09, 8.2], [6.95, 4.65, 9.48]], "N": [[2.94, 7.55, 8.33], [9.39, 0.87, 5.99], [7.38, 9.91, 6.88], [3.52, 4.46, 3.77], [10.01, 7.17, 2.86], [3.25, 5.98, 5.6], [7.5, 2.41, 1.8], [1.61, 0.52, 0.6], [8.5, 3.74, 9.94], [10.01, 7.95, 8.21], [4.47, 3.34, 1.61], [5.64, 1.44, 3.2], [3.44, 5.51, 0.18], [9.79, 5.45, 8.18], [6.14, 5.57, 5.19], [1.75, 0.37, 5.44], [7.83, 3.33, 5.42], [2.95, 1.88, 3.62], [1.01, 0.36, 8.02], [9.8, 2.79, 7.42], [5.26, 7.26, 7.16], [3.44, 9.76, 3.5]], "O": [[2.85, 8.09, 0.68], [8.76, 5.35, 4.15], [2.79, 4.86, 8.35], [5.49, 3.77, 9.73], [8.04, 8.96, 9.8], [3.19, 8.6, 6.03], [3.22, 2.56, 9.97], [7.99, 6.96, 6.75], [0.6, 0.87, 2.97], [10.3, 8.88, 0.86], [1.16, 6.57, 9.87], [4.14, 0.67, 1.32], [9.36, 6.56, 0.19], [9.11, 8.87, 4.97], [3.83, 0.36, 7.08], [6.67, 6.19, 10.2], [6.79, 4.79, 7.61], [6.37, 0.27, 9.28], [1.69, 3.12, 1.8], [9.92, 2.02, 0.97], [5.02, 3.48, 6.03], [7.19, 10.37, 1.38], [0.65, 3.49, 9.49], [1.18, 8.61, 4.31], [9.55, 4.42, 1.93], [2.67, 6.78, 2.79], [5.7, 8.65, 0.01], [10.42, 6.81, 5.67], [3.44, 10.31, 9.54], [7.86, 0.24, 3.93], [5.12, 6.89, 1.78], [8.88, 0.51, 8.58], [2.28, 2.51, 7.09], [0.91, 5.21, 3.82], [6.75, 2.13, 7.57], [7.65, 7.73, 1.63], [0.23, 2.71, 4.75], [6.43, 4.3, 3.1]], "Si": [[0.84, 1.69, 1.51], [10.19, 6.62, 9.38], [8.83, 3.21, 1.0], [2.54, 9.52, 4.88], [2.66, 6.16, 9.28], [3.6, 7.19, 6.78], [7.15, 0.88, 2.61], [2.32, 0.9, 6.98], [4.07, 0.69, 3.0], [3.11, 3.25, 2.67], [7.31, 0.71, 7.98], [8.34, 10.25, 5.39], [6.55, 3.41, 6.61], [9.42, 2.58, 5.74], [3.55, 6.79, 1.37], [3.15, 0.91, 0.07], [4.18, 3.91, 0.05], [9.28, 7.72, 1.35], [7.35, 4.65, 4.38], [10.0, 5.44, 3.1], [5.95, 2.94, 2.35], [10.26, 7.89, 4.44], [1.36, 1.54, 4.28], [10.13, 1.09, 7.58], [9.8, 3.83, 8.78], [4.51, 4.81, 5.15], [6.33, 7.28, 0.76], [9.58, 6.71, 7.05], [6.86, 9.78, 10.49], [2.45, 5.73, 4.05], [6.49, 6.3, 6.69]], "Y": [[1.62, 9.15, 2.12], [4.77, 9.35, 8.13], [1.47, 9.16, 9.43]]}}, "density": {"method": "The volume that VASP's r²SCAN+rVV10 gave after the learned potential's quench.", "known_error": "It was 4% from the measured density (root mean square) in 45 oxide glasses and dense films.", "g_per_cm3": 3.02}, "thermal_conductivity": {"method": "Calculated by the harmonic theory of Allen and Feldman, in r²SCAN+rVV10 without spin, by our plane-wave PAW DFT code. That relaxed the cell's atoms again at its volume, to 0.003 eV/Å, and found its force constants by perturbation theory, at 500 eV and Γ. They were interpolated to 4×4×4 wavevectors, with the long-ranged forces of the Born charges. A mode's diffusivity sums its couplings to the others by the heat flux, and we gave that sum's delta function a Gaussian's standard deviation of 1.7 meV, which is four spacings of the lower half of the modes. The modes have Bose–Einstein statistics, and the structure is frozen at every temperature. Anharmonicity, the long free paths of sound waves, any electrons' heat and a film's interfaces are left out.", "known_error": "It usually reads low, and it failed its check on films. For about 55 bulk oxide glasses at room temperature, it gave a median 0.8 of the measured value, and 0.65 to 1.1 for eight in ten. About a quarter of those were measured as diffusivities, which we multiplied by our own heat capacities. For 19 oxide and nitride films the median was 0.8 too, but that range was 0.5 to 1.6, and it predicted the changes between one laboratory's films no better than assuming none. In–Zn and In–Ga–Zn oxides read 0.45 to 0.75, and no oxide of Hf or Zr could be checked. Other temperatures are nearly unchecked, and the cold values can be much lower still, as Si₃N₄'s was at 100 K.", "at_300_k_w_per_m_k": 1.04, "along_x_y_and_z_at_300_k_w_per_m_k": [1.09, 0.969, 1.06], "by_temperature_w_per_m_k": {"100 K": 0.434, "150 K": 0.657, "200 K": 0.822, "250 K": 0.946, "300 K": 1.04, "400 K": 1.17, "500 K": 1.25, "600 K": 1.3}}, "dielectric_response": {"method": "Perturbation theory in r²SCAN+rVV10 by our DFT code, on a shifted 2×2×2 mesh, with the ions' part from the harmonic modes at Γ. One soft mode can dominate that part in a cell.", "known_error": "These weren't themselves checked against measurements. In 356 oxide cells both constants were a median 2% above those of a method in VASP, whose static constant erred by about 25% against measured oxides. That one was 1.6 to 1.8 times too high for five of nine films with much La or Zr, and only 0.4 to 0.6 of the four highest measured constants, those of Nb₂O₅, SrTa₂O₆, LaLuO₃ and a bismuth borate.", "electronic_dielectric_constant": 3.11, "static_dielectric_constant": 7.43, "mean_born_charges_e": {"Al": 2.76, "N": -2.21, "O": -1.88, "Si": 3.26, "Y": 3.6}}, "run_times": ["r²SCAN+rVV10 relaxation, perturbation theory with a field and Allen–Feldman sums in our DFT code (97 atoms): 368 s on 16 vCPUs (AMD EPYC)."]}